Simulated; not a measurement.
{"formula": "SrCr4Se8", "space_group": "R-3m", "property": "magnetic moments under pressure", "method": {"name": "r²SCAN+rVV10, from cells of slightly less and more volume with the shape and atoms relaxed, at 0 K", "program": "dft", "known_error": "In our tests of r²SCAN on three strongly magnetic metals, the net moment's fall with pressure was within 12% of the measured one in two of them, but three times too small in YFe₂, and in 29 crystals whose d ln m/d ln V was 1 or more, another meta-GGA found no magnetic order in half, and typically differed by a factor of two in the rest."}, "notes": ["The remaining notes are on the crystal's structure and ground state.", "Without a U, r²SCAN+rVV10 can turn an insulating sulfide or selenide with moments into a metal, as r²SCAN did GaV₄S₈ in our tests, though most such metals had no gap in HSE06 either.", "r²SCAN+rVV10 can give a metal moments that are too large, or that the real one lacks, and can choose the wrong order."], "caution": "The crystal's structure or ground state is in some doubt; see the notes after the results.", "structure": {"cell": {"a": 7.122, "c": 21.967}, "sites": [["Sr", "3a", 0, 0, 0], ["Cr", "3b", 0, 0, 0.5], ["Cr", "9d", 0.5, 0, 0.5], ["Se", "6c", 0, 0, 0.2334], ["Se", "18h", 0.1642, 0.8358, 0.5656]], "relaxed_in": "r²SCAN+rVV10", "starting_structure": "a calculated one from the Alexandria database"}, "values": {"log_moment_slope_with_log_volume": 0.24, "hydrostatic_bulk_modulus_GPa": 35.9}, "ground_state": {"method": "r²SCAN+rVV10", "program": "dft", "energy_above_hull_meV_per_atom": 42, "magnetic_order": "ferromagnetic", "kind_of_order_is_decided_in_this_method": false}, "notes_on_the_results": {"notes": ["With 2% less and more volume (steps of 0.02 in ln V), and the shape and atoms relaxed, in the same magnetic order, the pressure changes by +0.75 and −0.69 GPa, which is a bulk modulus of 35.9 GPa. Each 1% of volume changes a by 0.17% and c by 0.65%.", "The integral of the spin density's size, which is 1.10 μB per atom, changes by −0.47% when squeezed and by +0.48% when stretched, so d ln m/d ln V is 0.24. The net moment changes by −0.009 and +0.006 μB per formula unit.", "The remaining notes are on the crystal's structure and ground state.", "The magnetic order is undecided, since the lowest states are too close to rank with confidence."]}, "run_times": {"this_property": ["r²SCAN+rVV10 relaxation in a fixed cell, 7 runs (13 atoms, 320 k-points, spin-polarised): from 27 s (1 step) to 63 s (4 steps) on 16 vCPUs (AMD EPYC), summing to 4.9 min."]}}